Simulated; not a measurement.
{"formula": "MgAgP", "space_group": "F-43m", "property": "band gap", "method": {"name": "HSE06, without phonons or spin–orbit coupling, but for the values that name the coupling", "program": "dft", "known_error": "In our tests on 80 compounds of Cu or Ag, HSE06 missed the measured gap by 0.35 eV on average, and was usually too narrow."}, "structure": {"cell": {"a": 6.103}, "sites": [["Mg", "4a", 0, 0, 0], ["Ag", "4b", 0.5, 0.5, 0.5], ["P", "4c", 0.25, 0.25, 0.25]], "relaxed_in": "r²SCAN", "starting_structure": "a calculated one from the Alexandria database"}, "values": {"band_gap_eV": 0.74, "gap_type": "direct", "valence_top_at": "Γ", "conduction_bottom_at": "Γ", "least_direct_gap_eV": 0.74, "band_gap_with_spin_orbit_eV": 0.7}, "ground_state": {"method": "r²SCAN", "program": "dft", "energy_above_hull_meV_per_atom": 73, "band_gap_eV": 0.47, "magnetic_order": "none"}, "notes_on_the_results": {"notes": ["The gap with spin–orbit coupling is HSE06's, less the 0.04 eV that the coupling takes from the gap in r²SCAN on this structure."]}, "run_times": {"this_property": ["HSE06 single point (3 atoms, 7×7×7 k-mesh): 10 s on 16 vCPUs (AMD EPYC).", "r²SCAN+SOC single point with band energies (3 atoms, 7×7×7 k-mesh, with a search for the band edges over many further k-points): 13 s on 4 vCPUs (AMD EPYC).", "Together these used 3.5 vCPU-minutes.", "Of these, the runs added for a study of the band edges with spin–orbit coupling (methods run: r²SCAN+SOC) used 52 vCPU-seconds.", "A calculation may also rest on runs that weren't added for it."]}}